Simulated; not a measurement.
{"film": "amorphous In–Ga–Zn oxide (In:Ga:Zn = 5:1:3)", "defect": "an oxygen vacancy", "method": "Plane-wave PAW DFT in VASP 6.6.1, with the potentials In_d, Ga_d_GW, Zn, O and H, at 450 eV, in a periodic amorphous cell of about 72 metal atoms, made self-consistent at the one k-point (¼, ¼, ¼). Each run begins with a rough one in PBEsol, which in a charged cell gives a BRMIX warning, as it starts from neutral atoms. Every run is a single point at a structure that r²SCAN relaxed in our DFT code, in a cell that a learned potential had quenched. A defect's structure is a minimum from a search about one site. It needn't be the lowest there, nor its charge the stable one. The cell has one defect for about 100 O, and a uniform background cancels any charge. Its O are matched to the perfect film's by the least movement, which also names any vacant site, and a distance from the defect is from the nearest of that site and its H. The O K edge is the absorption of X-rays by one O's 1s electron, in the dipole approximation, as the mean of three polarisations. The cell is made self-consistent, without spin, with a whole 1s electron or half of one taken from that O and from the cell, in the meta-GGA r²SCAN or LAK. With that density held, the empty levels are found at four special k-points. A line's energy is its level, plus the cost in total energy of the whole hole in the same functional, plus one constant for each method, which puts crystalline ZnO's highest peak at 537.6 eV, the median of seven published spectra, which span 1.1 eV. Lines are Gaussians, 1 eV wide at half height, and there are no vibrations or excitations of a second electron. Everything is for 528 to 548 eV. The edge is where the cross-section first reaches 0.25 Mb, the mean energy is weighted by it, and a peak is a maximum that stands out by 3% of the highest. An initial-state shift is the depth of r²SCAN's 1s level with no hole, less the mean in the perfect cell. For that, the levels of the half of the atoms that lie furthest from the defect are aligned with the perfect cell's. The O is the hydroxyl's, or at a vacancy the one within 4 Å whose level the vacancy changes most, up or down. It's compared with the O at the same site of the perfect film. A film's spectrum would be the mean over all its O. The initial-state shifts aren't corrected for the charged defect's periodic images or background. In, Ga and Zn count as bonded to O within 2.65, 2.35 and 2.5 Å, and to H within 2.45, 2.2 and 2.25, and H to O within 1.3.", "film's_making": "The film is modelled by 6 cubic, periodic and stoichiometric cells of 168 atoms, with no surface and no hydrogen of their own. A learned potential cooled each from a melt, at 10 K/ps from 1,900 to 700 K, at no pressure. 2 more of this film's cells were dropped for beginning to crystallise. r²SCAN relaxed the cells to zero pressure, though a cube keeps a shear stress of about 1 GPa, and aged them: it put a vacancy (neutral, and +2) or a proton at each O, or a hydride beside each metal atom, relaxed, undid that and relaxed again, and kept any form that was over 0.04 eV lower with no O–O or metal–metal bond. A wider search can still find lower ones. A sputtered or ALD film isn't made so, and its structure may differ.", "known_errors": "At three sites in r²SCAN with a whole hole, a 3×3×3 mesh in place of the four k-points changed the cross-section by 1% on average, and moved the edge and peaks by at most 0.1 eV, though a faint peak can come or go. No larger cell was tried, and no second code has repeated a spectrum.", "lab_check": "Six measured peaks of crystalline β-Ga₂O₃, In₂O₃ and Mg(OH)₂ were compared with our nearest ones. On the scale that we had fixed beforehand, from the highest peaks of ZnO and MgO, r²SCAN's with a whole hole were 1.0 eV off on average, or 30% of the peaks' spacing, which misses our bar of 15%. That matched different peaks of MgO, so after seeing the spectra we set the scale here on ZnO alone. On it the miss is 0.5 eV (15%) with a whole hole in either functional, which is no fresh test. Half a hole does as well on the oxides, but gives no separate first peak in the hydroxide. The heights weren't checked, and we found no measured spectrum of a film like these or of a defect.", "series": "O K edges: oxygen vacancies in amorphous In–Ga–Zn oxide (In:Ga:Zn = 5:1:3)", "cell": {"name": "cell 5, site 160", "atoms_with_no_defect": "In40 Ga8 Zn24 O96", "side_Å": 12.97, "film's_density_g/cm³": 6.31}, "charge": "+2", "metals_about_the_vacant_site_in_the_perfect_film": "In2Ga", "atoms_within_4_Å_of_the_defect_or_described_below,_by_their_numbers_in_this_cell,_xyz_in_Å": "the vacant site: 0.00 0.00 0.00; In 24: -1.23 0.16 0.64; O 107: -0.59 1.50 -0.81; O 103: -0.91 -1.69 -0.71; In 1: 1.53 1.54 -1.17; O 165: -0.68 -1.12 2.21; Zn 59: -0.63 -1.08 -2.60; O 119: -1.21 1.78 1.97; Ga 46: 1.11 -1.43 2.34; O 91: 0.72 0.28 -2.96; O 156: 3.07 0.48 0.17; O 111: 1.89 -2.33 0.85; Zn 70: 0.26 -3.23 -0.33; O 164: 1.71 2.71 0.68; Ga 43: 3.06 -1.30 -0.28; O 82: -3.33 -0.30 0.50; O 146: -2.40 -0.18 -2.48; O 108: 2.13 0.01 2.86; O 97: 2.48 -1.90 -1.87; Zn 49: 2.75 1.55 1.82; In 36: -1.98 1.91 -2.42; In 27: -3.16 -1.78 -1.01; In 33: 0.06 3.43 1.77", "about_this_form": ["The film doesn't go back once this defect is undone, so its changes include a lasting rearrangement."], "O": "atom 165", "is": "the most changed O within 4 Å", "neighbours_(and_how_many_O_each_metal_has)": "Ga at 1.82 Å (4 O), Zn at 1.99 Å (4 O), In at 2.10 Å (5 O)", "from_the_defect_Å": 2.57, "in_the_perfect_film": "Ga at 1.79 Å (4 O), Zn at 1.92 Å (5 O), In at 2.20 Å (6 O)", "moved_from_there_Å": 0.46, "initial-state_shift_in_r²SCAN_eV": 0.07, "of_which_the_change_from_the_perfect_film_eV": 0.57, "absorption_in_the_perfect_film": {"cross-section_in_Mb_at_every_0.5_eV_from_528_eV": {"r²SCAN, whole hole": "0.00 0.00 0.00 0.00 0.01 0.03 0.08 0.16 0.26 0.39 0.55 0.77 1.00 1.07 1.01 0.90 0.78 0.66 0.63 0.66 0.69 0.70 0.72 0.63 0.51 0.49 0.50 0.44 0.39 0.41 0.42 0.39 0.37 0.36 0.34 0.31 0.31 0.30 0.29 0.30 0.34", "r²SCAN, half a hole": "0.00 0.00 0.00 0.01 0.03 0.06 0.10 0.16 0.22 0.31 0.43 0.62 0.85 1.09 1.20 1.11 0.91 0.75 0.73 0.80 0.83 0.90 0.93 0.81 0.70 0.67 0.61 0.52 0.51 0.53 0.52 0.49 0.46 0.42 0.39 0.39 0.37 0.33 0.33 0.36 0.41", "LAK, whole hole": "0.00 0.00 0.00 0.00 0.01 0.04 0.09 0.17 0.28 0.41 0.58 0.80 1.04 1.08 0.98 0.86 0.74 0.61 0.58 0.62 0.65 0.66 0.68 0.61 0.50 0.49 0.50 0.43 0.37 0.39 0.41 0.39 0.37 0.35 0.33 0.30 0.30 0.29 0.28 0.30 0.33"}, "peaks_in_eV_(and_Mb)": {"r²SCAN, whole hole": "534.4 (1.07), 538.9 (0.72)", "r²SCAN, half a hole": "535.0 (1.20), 538.8 (0.94)", "LAK, whole hole": "534.3 (1.09), 539.0 (0.68), 543.0 (0.41)"}, "edge_eV": {"r²SCAN, whole hole": 531.94, "r²SCAN, half a hole": 532.18, "LAK, whole hole": 531.89}, "mean_energy_eV": {"r²SCAN, whole hole": 538.45, "r²SCAN, half a hole": 538.79, "LAK, whole hole": 538.38}}, "absorption_with_the_defect": {"cross-section_in_Mb_at_every_0.5_eV_from_528_eV": {"r²SCAN, whole hole": "0.00 0.00 0.00 0.00 0.01 0.03 0.09 0.21 0.38 0.57 0.68 0.79 0.96 1.00 0.86 0.70 0.70 0.75 0.79 0.82 0.77 0.66 0.56 0.50 0.48 0.49 0.54 0.53 0.43 0.35 0.28 0.24 0.24 0.31 0.37 0.40 0.43 0.46 0.48 0.43 0.38", "r²SCAN, half a hole": "0.00 0.00 0.00 0.00 0.02 0.06 0.13 0.24 0.38 0.51 0.60 0.74 0.88 0.97 0.89 0.81 0.83 0.93 1.01 1.05 0.97 0.81 0.67 0.62 0.62 0.69 0.74 0.66 0.53 0.42 0.34 0.30 0.34 0.39 0.43 0.45 0.48 0.53 0.51 0.45 0.42", "LAK, whole hole": "0.00 0.00 0.00 0.00 0.01 0.04 0.11 0.23 0.40 0.59 0.68 0.81 0.97 0.96 0.79 0.66 0.69 0.73 0.75 0.78 0.74 0.64 0.55 0.49 0.47 0.47 0.52 0.50 0.41 0.33 0.28 0.24 0.24 0.30 0.36 0.40 0.42 0.45 0.47 0.42 0.37"}, "peaks_in_eV_(and_Mb)": {"r²SCAN, whole hole": "534.3 (1.01), 537.5 (0.82), 541.2 (0.55), 546.9 (0.48)", "r²SCAN, half a hole": "534.5 (0.97), 537.4 (1.05), 540.9 (0.74), 546.6 (0.53)", "LAK, whole hole": "534.2 (0.99), 537.5 (0.78), 541.2 (0.52), 546.9 (0.47)"}, "edge_eV": {"r²SCAN, whole hole": 531.65, "r²SCAN, half a hole": 531.56, "LAK, whole hole": 531.58}, "mean_energy_eV": {"r²SCAN, whole hole": 538.55, "r²SCAN, half a hole": 538.78, "LAK, whole hole": 538.51}}, "change_from_the_perfect_film_eV": {"edge": {"r²SCAN, whole hole": -0.29, "r²SCAN, half a hole": -0.63, "LAK, whole hole": -0.31}, "mean energy": {"r²SCAN, whole hole": 0.1, "r²SCAN, half a hole": -0.01, "LAK, whole hole": 0.12}}, "run_times": ["r²SCAN ground state, with core levels and field gradients, in VASP, 2 runs (167 to 168 atoms): 643 to 848 s each on 16 vCPUs (AMD EPYC, Intel Xeon).", "r²SCAN single point with a core hole, and its absorption at that density, in VASP, 2 runs (167 to 168 atoms): 1,395 to 2,090 s each on 16 vCPUs (AMD EPYC, Intel Xeon).", "r²SCAN single point with half a core hole, and its absorption at that density, in VASP, 2 runs (167 to 168 atoms): 1,521 to 1,557 s each on 16 vCPUs (AMD EPYC).", "LAK single point with a core hole, and its absorption at that density, in VASP, 2 runs (167 to 168 atoms): 1,402 to 2,878 s each on 16 vCPUs (AMD EPYC).", "LAK ground state, with core levels and field gradients, in VASP, 2 runs (167 to 168 atoms): 760 to 1,271 s each on 16 vCPUs (AMD EPYC)."]}